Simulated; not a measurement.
{"formula": "Li2AgPbCl6", "space_group": "C2/c", "property": "magnetic ground state among collinear orders", "method": {"name": "r²SCAN+rVV10", "program": "dft", "known_error": "On insulators without a U in our tests, it told rightly whether a magnet has a net moment or is an antiferromagnet in 124 of 135, missed measured ordered moments by 0.4 μB on average, and gave an order to 9 of 22 that really have none. Its competing phases and elements may have used any of our builds. Put on one zero, their energies agreed within 0.13 meV per atom in nine of ten, but about one magnetic run in fifty ended in another state."}, "notes": ["The moments are spins alone, and a site's is that within a sphere whose radius is about 0.4 of its atom's shortest bond.", "A label such as Cl1 counts that element's sites, in the structure's order.", "The values with spin–orbit coupling rest on a further run, with no atom moved and the spins started along c. All the others leave it out.", "Without a U, the gap in r²SCAN+rVV10 of a compound with moments on an open d shell can be several times too narrow."], "caution": "Some of these results are doubtful; see the notes after them.", "structure": {"cell": {"a": 13.234, "b": 10.608, "c": 6.848, "beta": 106.59}, "sites": [["Li", "8f", 0.2155, 0.0994, 0.2687], ["Ag", "4e", 0, 0.3566, 0.25], ["Pb", "4e", 0, 0.8366, 0.25], ["Cl", "8f", 0.101, 0.38, 0.6048], ["Cl", "8f", 0.1295, 0.0423, 0.5056], ["Cl", "8f", 0.1501, 0.2929, 0.1197]], "relaxed_in": "r²SCAN+rVV10", "starting_structure": "a calculated one from the Alexandria database"}, "values": {"magnetic_order": "antiferromagnetic", "kind_of_order_is_decided_in_this_method": true, "net_moment_μB_per_formula_unit": 0.0, "site_moments_μB": {"Ag": [0.37, -0.37], "Cl1": [0.11, -0.11], "Cl3": [0.11, -0.11]}, "with_spin_orbit": {"sizes_of_spin_moments_μB": {"Ag": 0.36}}, "without_it_on_the_same_k_points": {"sizes_of_spin_moments_μB": {"Ag": 0.37}}, "list_of_orders": [{"order": "spins opposed in none of the Ag–Ag pairs at 4.56 Å and all at 6.91 Å", "energy_meV_per_magnetic_atom": -11.3}, {"order": "the ground state's order (spins opposed in all of the Ag–Ag pairs at 4.56 Å and all at 6.91 Å)", "energy_meV_per_magnetic_atom": -11.2}, {"order": "spins opposed in half of the Ag–Ag pairs at 4.56 Å and none at 6.91 Å", "energy_meV_per_magnetic_atom": -11.2}, {"order": "spins opposed in half of the Ag–Ag pairs at 4.56 Å and half at 6.91 Å", "energy_meV_per_magnetic_atom": -8.3}, {"order": "parallel spins", "energy_meV_per_magnetic_atom": 0}]}, "ground_state": {"method": "r²SCAN+rVV10", "program": "dft", "energy_above_hull_meV_per_atom": 43}, "notes_on_the_results": {"notes": ["By their coarse meshes of k-points, the list's energies can be several meV off.", "Spins are opposed in all of the Ag–Ag pairs at 4.58 Å. The spins form alternating (001) layers, 3.3 Å apart.", "This is the lowest state found from ten collinear starts. The list's distances and energies, per Ag, are from rougher runs with fewer k-points, on the structure relaxed from parallel spins. With the two compared states relaxed and with the full k-points, this state lies 12.5 meV per Ag below parallel spins. The list leaves out further states, from −5.9 up."]}}